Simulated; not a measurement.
{"formula": "Na2Ta2(P2O7)3", "space_group": "P6_3/m", "property": "spin–orbit splittings at the band edges", "method": {"name": "r²SCAN with spin–orbit coupling", "program": "dft", "known_error": "In our tests on 11 semiconductors with no atom heavier than tellurium, r²SCAN's split-off energies were typically 5% under the measured ones (in Carrier and Wei, arXiv:cond-mat/0403409), while its gaps are usually too narrow, and its spin splittings have had only one test against measurement (Sakano et al., arXiv:1205.3005)."}, "notes": ["The bands, and so the gap, were made self-consistent with spin–orbit coupling, with no atom moved.", "The crystal has an inversion, which with time reversal keeps every level twofold, so no band's spins are split.", "The remaining notes are on the crystal's structure and ground state.", "In a wide-gap oxide of Ti, V, Nb, Ta, Mo or W, the gap in r²SCAN is typically 0 to 15% below the measured edge of absorption, by our tests."], "structure": {"cell": {"a": 9.087, "c": 12.668}, "sites": [["Na", "2a", 0, 0, 0.25], ["Na", "2b", 0, 0, 0], ["Ta", "4f", "1/3", "2/3", 0.0247], ["P", "12i", 0.0211, 0.3593, 0.6346], ["O", "6h", 0.442, 0.3805, 0.25], ["O", "12i", 0.0423, 0.2098, 0.6266], ["O", "12i", 0.1428, 0.5111, 0.5657], ["O", "12i", 0.1623, 0.6785, 0.1122]], "relaxed_in": "r²SCAN", "starting_structure": "a calculated one from the Materials Project"}, "values": {"r²SCAN_gap_without_the_coupling_eV": 4.08, "r²SCAN_gap_with_the_coupling_eV": 4.02, "valence_top_at": "Γ", "conduction_bottom_at": "Γ", "valence_spin_splitting_meV": 0, "valence_spin_splitting_coefficient_α_eV_Å": 0, "conduction_spin_splitting_meV": 0, "conduction_spin_splitting_coefficient_α_eV_Å": 0}, "ground_state": {"method": "r²SCAN", "program": "dft", "energy_above_hull_meV_per_atom": 0, "magnetic_order": "none"}, "notes_on_the_results": {"notes": ["Without the coupling, neither edge is a threefold level that lies clear of the other bands, so no split-off energy is given."]}, "run_times": {"this_property": ["r²SCAN+SOC single point with band energies (62 atoms, 18 k-points, with a search for the band edges over many further k-points): 53 s on 16 vCPUs (AMD EPYC)."]}}